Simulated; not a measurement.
{"formula": "CuAuGa2Se4", "space_group": "I-4", "property": "electronic permittivity and Born charges", "method": {"name": "HSE06 perturbation theory, with the ions held, on the structure from r²SCAN", "program": "dft", "known_error": "In our tests of HSE06 on 19 crystals without moments, the electronic permittivity was typically 2% from the measured one, and at worst 35% too low."}, "notes": ["The structure's stability wasn't tested in HSE06.", "The remaining notes are on the crystal's structure and ground state.", "The ground state's two gaps alone don't show whether spin–orbit coupling has inverted the bands.", "r²SCAN puts Cu's and Ag's filled d levels too high, so such a compound's gap is typically 0.6 to 1.1 eV too narrow, and can close."], "caution": "Some of these results are doubtful; see the notes after them.", "structure": {"cell": {"a": 5.749, "c": 11.203}, "sites": [["Cu", "2a", 0, 0, 0], ["Au", "2c", 0, 0.5, 0.25], ["Ga", "2b", 0, 0, 0.5], ["Ga", "2d", 0, 0.5, 0.75], ["Se", "8g", 0.2363, 0.2606, 0.8811]], "relaxed_in": "r²SCAN", "starting_structure": "a calculated one from the Open Quantum Materials Database"}, "values": {"electronic_permittivity": null, "refractive_index": null, "principal_refractive_indices": null, "birefringence": null, "reflectance_below_the_gap": null, "electronic_polarisability_Å3_per_formula_unit": null, "electronic_permittivity_tensor": null, "born_charges_e": null}, "ground_state": {"method": "r²SCAN", "program": "dft", "energy_above_hull_meV_per_atom": 50, "magnetic_order": "none"}, "notes_on_the_results": {"notes": ["The numbers that follow are only as calculated, and are too unsure to count as results. The response to a field didn't converge with the k-points of our usual mesh, and no finer one was run. The DFT code puts the error of ε∞ at 1.1.", "Electronic permittivity ε∞, with the ions held: 8.71 in the plane of a and b and 8.64 along c, with a mean of 8.69. Well below the gap and above the vibrations, the mean gives a refractive index of 2.947, and the birefringence is 0.012, with the lower index for a field along c.", "Born charges in e, as means over directions: Cu +0.96, Au +1.44, Ga1 +2.78, Ga2 +2.78, Se −1.99 (principal values −2.79, −1.78 and −1.39).", "Where the gap without exact exchange is narrow or closed, as it is here, HSE06's electronic permittivity can be far off.", "Spin–orbit coupling may invert the bands, and these values, which leave it out, could then be far off."]}, "run_times": {"this_property": ["HSE06 single point (8 atoms, 4×4×4 k-mesh): 18 s on 16 vCPUs (AMD EPYC).", "HSE06 DFPT permittivity and Born charges with their ground state (8 atoms, 4×4×4 k-mesh, 8×8×8 k-mesh for the field's response in a reduced basis, 3×3×3 k-mesh for the exact exchange in that response): 15 min on 32 vCPUs (Intel Xeon).", "Together these used 8.3 vCPU-hours."]}}